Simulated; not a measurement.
{"defect": "P in place of In (an antisite)", "place": "0.9 Å into the InP from interface 1, the upper cation-terminated (001) face of InP under Al₂O₃", "stack": "Al₂O₃ on In-terminated InP(001)", "series": ["P on the In site of InP in a stack of Al₂O₃ on In-terminated InP(001), by its depth at interface 1, the upper cation-terminated (001) face of InP under Al₂O₃"], "model": "The clean cell has 262 atoms and is 11.8 × 11.8 Å in the plane. It repeats 19 Å of InP and 13 Å of amorphous Al₂O₃, with no vacuum. The cell is a periodic stack of 19 Å of InP(001), at its own r²SCAN lattice in the plane, and 13 Å of amorphous Al₂O₃, of about 3.2 g/cm³. The channel's two faces have 34 In–O and 2 In–H bonds. The film has just enough oxygen to close every shell. The learned potentials NEP89 and PET-MAD melted the film and cooled it over about 140 ps, with restraints that kept the faces' chosen bonds, the layers and a small dipole, and kept it from crystallising. It was chosen from several such quenches for a clean gap and a weak field in the channel, in r²SCAN, as Al₂O₃ on cation-terminated In₀.₅Ga₀.₅As(001), whose elements were then changed. r²SCAN made and undid 12 defects in it, to let it settle, and relaxed its atoms and its period. A real interface has many local structures, and this is only one model. The disorder of so small a cell leaves a built-in field of about 0.5 V/nm in the film, in HSE06, which shifts its levels with depth.", "method": "Plane-wave PAW DFT in our DFT code, with waves that fade out about a cutoff of 510 eV and end at 561, the one k-point (¼, ¼, ¼) and 0.01 eV of Gaussian smearing. The meta-GGA r²SCAN and the screened hybrid HSE06 each relaxed all the atoms, at a fixed lattice. The learned potential PET-MAD, which knows no charge, relaxed 146 starts near this site and proposed 33 forms. Rough neutral single points, and then the relaxed states' orbitals, suggested which charges could be stable with the Fermi level between about -1.6 and 2.9 eV on HSE06's scale below. No charge past ±4 was tried, nor past ±2 in a cell that differs from the clean one only by an O atom or an added H. r²SCAN relaxed the likeliest forms, and some that were built by rule, with the charge +2, +1, 0, −1, −2, −3 or −4. In each charge that it held, it also relaxed any new form among the lowest two that another learned potential found from those forms and 32 or more distortions. That search had two rounds, whose starts and forms are counted together, repeats included. The second had more and other distortions, and handed up to twice as many forms to r²SCAN. HSE06 relaxed the lowest of them and further starts, with the charge +2, +1, 0, −1 or −2. Each charge's lowest state was then solved again, in every functional, with a free spin and a search for lower electronic states. A charge counts only if it stays at the defect. Its periodic images are removed by this study's own solution of Komsa and Pasquarello's model, with a Gaussian charge and a fitted dipole between layers of calculated permittivity, lined up at the far atoms. As a check, HSE06 relaxed each state again in a cell of twice the area, without that search. A layer's band edges are calculated apart, in the same functional on a k-mesh, and lined up by the potential at its inner atoms. They are the bulk material's, and lack a thin layer's confinement, though a monolayer's are those of the lone sheet. A crystal's have r²SCAN's shift from spin–orbit coupling, which nothing else has, and a glass's lie in the tails of its bands. No energy has vibrations or temperature.", "known_errors": "Against 10 measured levels of dangling bonds at Si and SiC under SiO₂, HSE06 was 0.58 eV off on average (28% of the gap). That failed our check, as it did no better between like cases than predicting no change. On Si its +1/0 levels were on average 0.31 eV too low (28%), and its 0/−1 levels 0.13 eV too high (12%). On SiC those of a C adatom over a second-layer C, which may not be the measured centre, were 2.01 eV too high (62%). Against 46 measured levels of main-group defects in bulk crystals, placed in the middle of such stacks' channels, HSE06 gave a value for 43, and was 0.13 eV off on average (7% of the gap). That missed our marks, but beat predicting no change between like cases. Against 24 measured levels of transition metals placed likewise, HSE06 was 0.18 eV off on average (13% of the gap). That passed our check. Against 9 measured levels in insulators, which are less surely assigned, HSE06 gave a value for 7, and was 0.54 eV off on average (8% of the insulator's calculated gap), mostly too low. That missed our marks, but beat predicting no change between like cases. Against 36 measured valence offsets at insulators, HSE06 was 0.73 eV off on average (36% of their size), mostly too low. That missed our marks, but beat predicting no change between like cases. HSE06's isotropic hyperfine couplings were a median of 22% from 9 measured ones. That missed our marks, but beat predicting no change between like cases. This stack's HSE06 barrier for electrons from the valence edge of InP into amorphous Al₂O₃, as a mean over its interfaces, is 0.16 eV (4%) over the median of 2 laboratories' measurements, which span 0.6 eV. A 4×4 k-mesh moved r²SCAN's formation energies of seven defects by up to 0.03 eV (about 1%) in a stack on Si that is 12 Å wide, and a Si vacancy's by 0.18 eV (about 5%) in one of 11 Å. The search for forms had one round unless the method says two, and it can miss a lower one, above all in a glass. After one round, a harder search put some charge over 0.1 eV lower in r²SCAN in 18 of 70 random defects, by 0.55 eV on average (19% of those formation energies) and up to 1.3. After two, a third round did so in 8 of 50 others, by 0.47 eV on average (23% of those formation energies) and up to 1.0. A state with fewer than two unpaired electrons had our DFT code's light search for lower electronic states, and its standard one lowered none of 180 such states. In 139 defects, VASP's r²SCAN levels on the same structures differed by 0.02 eV on average (0.8% of the first layer's HSE06 gap).", "notes": ["In HSE06 these atoms have left their sites in the clean stack, by up to 1.7 Å: in charge 0 and −1, In99; in charge −2, O105. The energies and levels of such a charge include that rearrangement.", "In HSE06's charge 0 and −1 the stack has rebonded well beyond the defect, and an atom over 5 Å away has moved by over 1 Å. Its energy and levels include that rearrangement.", "A cell of twice the area moves HSE06's energy of charge −1 by +0.17 eV, so the values aren't converged to better than that.", "In a cell of twice the area, charge +1 didn't stay at the defect or gave no result, so it may be bound only by the small cell.", "At a level outside the gap of InP, one of the two charges would in time give its carrier to those bands. It stays at the defect here, since this thin cell's gap is wider or its own atoms hold it."], "conventions": "Edges, levels and orbitals count from each functional's own valence edge of InP, where that layer comes nearest to the defect. A formation energy has the Fermi level there, and exchanges atoms with black P and tetragonal In. A solid element has its r²SCAN structure, a dense k-mesh, and no spin unless it's Cr, Mn, Fe, Co or Ni. A hybrid's energy for a metal is a doubtful zero, as the program often warned there of an unstable state, and its search lowered Co and Ni by 0.1 to 0.3 eV an atom. Atoms keep their numbers in the clean stack. The near atoms' places count from the defect's centre, with z across the layers. Each is at its periodic image nearest that, so a bond may cross the cell's edge. An IAO charge is an atom's charge in our DFT code's intrinsic atomic orbitals. A distortion includes any shift of whole layers against each other, which so small a cell can exaggerate.", "the_site_in_the_clean_stack_in_HSE06": {"atoms": [{"atom": "In100", "bonds_angstrom": ["O 2.091", "O 2.136", "P 2.460", "P 2.492"], "bond_angles_degrees": [77.9, 89.1, 96.6, 108.0, 130.2, 137.5], "iao_charge": 0.8}]}, "band_edges_eV": {"HSE06": {"InP": {"valence": 0.0, "conduction": 1.32}, "amorphous Al₂O₃": {"valence": -1.72, "conduction": 3.72}}, "HISS": {"InP": {"valence": 0.0, "conduction": 1.7}, "amorphous Al₂O₃": {"valence": -2.19, "conduction": 4.32}}, "TASK": {"InP": {"valence": 0.0, "conduction": 1.78}, "amorphous Al₂O₃": {"valence": -1.26, "conduction": 4.86}}, "r²SCAN": {"InP": {"valence": 0.0, "conduction": 1.0}, "amorphous Al₂O₃": {"valence": -1.15, "conduction": 3.22}}, "G₀W₀ from HSE06, in the bulk crystal, on HSE06's scale, with no like correction to the defect's levels": {"known_error": "G₀W₀'s edges aren't shown to be better than the hybrids'. It has no vertex terms or vibrations, its gap of Si is 1.41 eV, or 26% over the 1.12 measured at room temperature, and a start from r²SCAN made seven crystals' gaps 6 to 15% narrower.", "InP": {"valence": -0.57, "conduction": 0.9}}}, "lowest held charges as the Fermi level rises through the gap of InP": {"HSE06": ["+2", "0"], "HISS": ["+2", "0"], "TASK": ["+2", "0"], "r²SCAN": ["+2", "0"]}, "charge_transition_levels": [{"charges": "+2/+1", "eV": {"HSE06": 1.38, "HISS": 1.55, "TASK": 1.48, "r²SCAN": 1.13}, "against InP": {"over the conduction edge": ["HSE06", "r²SCAN"], "in the gap": ["HISS", "TASK"]}, "in_HSE06": {"both_charges_can_be_the_lowest": false, "note": "The two charges differ in their bonds, so the distortion and any relaxation energy include that rebonding, which may have a barrier.", "from the edges of InP, eV": {"over_valence": 1.38, "under_conduction": -0.06}, "from the edges of amorphous Al₂O₃, eV": {"over_valence": 3.11, "under_conduction": 2.33}, "at the fixed atoms of charge +1": {"vertical_level_eV": 0.15, "relaxation_energy_eV": 1.23}}}, {"charges": "+2/0", "eV": {"HSE06": 1.07, "HISS": 1.3, "TASK": 0.99, "r²SCAN": 0.83}, "against InP": {"in the gap": ["HSE06", "HISS", "TASK", "r²SCAN"]}, "in_HSE06": {"both_charges_can_be_the_lowest": true, "mass_weighted_distortion_angstrom_root_u": 11.5, "note": "The two charges differ in their bonds, so the distortion and any relaxation energy include that rebonding, which may have a barrier.", "note_on_the_distortion": "Its largest move is H114's, about 7 Å from the defect, and may be a rearrangement of the stack's own. The atoms within 5 Å of the defect give 5.4 Å√u.", "from the edges of InP, eV": {"over_valence": 1.07, "under_conduction": 0.25}, "from the edges of amorphous Al₂O₃, eV": {"over_valence": 2.79, "under_conduction": 2.64}, "eV in a cell of twice the area": 1.15}}, {"charges": "+1/0", "eV": {"HSE06": 0.76, "HISS": 1.04, "TASK": 0.5, "r²SCAN": 0.53}, "against InP": {"in the gap": ["HSE06", "HISS", "TASK", "r²SCAN"]}, "in_HSE06": {"both_charges_can_be_the_lowest": false, "note": "The two charges differ in their bonds, so the distortion and any relaxation energy include that rebonding, which may have a barrier.", "from the edges of InP, eV": {"over_valence": 0.76, "under_conduction": 0.56}, "from the edges of amorphous Al₂O₃, eV": {"over_valence": 2.48, "under_conduction": 2.96}}}, {"charges": "0/−1", "eV": {"HSE06": 1.73, "HISS": 1.99, "TASK": 1.79, "r²SCAN": 1.42}, "against InP": {"over the conduction edge": ["HSE06", "HISS", "TASK", "r²SCAN"]}, "in_HSE06": {"both_charges_can_be_the_lowest": true, "mass_weighted_distortion_angstrom_root_u": 3.6, "from the edges of InP, eV": {"over_valence": 1.73, "under_conduction": -0.41}, "from the edges of amorphous Al₂O₃, eV": {"over_valence": 3.45, "under_conduction": 1.99}, "at the fixed atoms of charge −1": {"vertical_level_eV": 1.36, "relaxation_energy_eV": 0.37}, "eV in a cell of twice the area": 1.85}}, {"charges": "−1/−2", "eV": {"HSE06": 1.9, "HISS": 2.04, "TASK": 2.07, "r²SCAN": 1.61}, "against InP": {"over the conduction edge": ["HSE06", "HISS", "TASK", "r²SCAN"]}, "in_HSE06": {"both_charges_can_be_the_lowest": true, "mass_weighted_distortion_angstrom_root_u": 26.0, "note": "The two charges differ in their bonds, so the distortion and any relaxation energy include that rebonding, which may have a barrier.", "from the edges of InP, eV": {"over_valence": 1.9, "under_conduction": -0.58}, "from the edges of amorphous Al₂O₃, eV": {"over_valence": 3.62, "under_conduction": 1.82}, "at the fixed atoms of charge −2": {"vertical_level_eV": 1.03, "relaxation_energy_eV": 0.87}, "eV in a cell of twice the area": 1.73}}], "U = E(q+1) + E(q−1) − 2E(q), in eV, by q": {"+1": {"HSE06": -0.62, "HISS": -0.52, "TASK": -0.98, "r²SCAN": -0.6}, "0": {"HSE06": 0.97, "HISS": 0.95, "TASK": 1.29, "r²SCAN": 0.89}, "−1": {"HSE06": 0.17, "HISS": 0.05, "TASK": 0.28, "r²SCAN": 0.19}}, "charge_states": [{"charge": "+2", "formation_energy_eV": {"HSE06": -1.62, "HISS": -1.74, "r²SCAN": -0.83}, "in_HSE06": {"net_spin_moment_mu_B": 0, "atoms": [{"atom": "P263", "bonds_angstrom": {"O112": 1.515, "O105": 1.547, "P91": 2.204, "P92": 2.26}, "bond_angles_degrees": [101.8, 105.6, 107.3, 111.9, 113.6, 116.0], "iao_charge": 1.48}, {"atom": "In99", "bonds_angstrom": {"H114": 1.878, "O111": 2.122, "P89": 2.522, "P96": 2.718}, "bond_angles_degrees": [90.6, 96.9, 98.7, 101.3, 123.3, 150.2], "iao_charge": 0.74, "iao_charge_in_the_clean_stack": 1.0}, {"atom": "O105", "bonds_angstrom": {"P263": 1.547, "Al143": 1.767}, "bond_angles_degrees": [124.6], "iao_charge": -0.87, "iao_charge_in_the_clean_stack": -0.88}, {"atom": "O184", "bonds_angstrom": {"Al202": 1.74, "Al143": 1.781, "Al207": 1.898}, "bond_angles_degrees": [87.3, 126.1, 131.9], "iao_charge": -0.9, "iao_charge_in_the_clean_stack": -0.9}, {"atom": "O112", "bonds_angstrom": {"P263": 1.515, "Al180": 1.845}, "bond_angles_degrees": [178.7], "iao_charge": -0.86, "iao_charge_in_the_clean_stack": -0.88}, {"atom": "Al143", "bonds_angstrom": {"O162": 1.726, "O105": 1.767, "O238": 1.771, "O184": 1.781}, "bond_angles_degrees": [86.6, 96.6, 100.7, 118.1, 127.3, 128.0], "iao_charge": 1.34, "iao_charge_in_the_clean_stack": 1.32}], "new_bonds_angstrom": {"P91–P263": 2.2, "P92–P263": 2.26, "In99–H114": 1.88, "O105–P263": 1.55, "O112–P263": 1.52, "Al143–O184": 1.78}, "broken_bonds_angstrom": {"In99–O105": 3.41, "In99–O184": 3.05, "O112–Al143": 3.15}, "largest_move_of_a_host_atom_angstrom": {"within 5 Å": 1.14, "beyond": 0.94}, "included_correction_for_periodic_images_eV": 0.21, "near_atoms_angstrom": {"P263": [0.04, -0.04, 0.04], "O112": [0.66, 0.75, 1.18], "O105": [-1.05, -1.01, 0.54], "P91": [-1.14, 1.38, -1.17], "P92": [1.52, -1.31, -1.09], "Al143": [-1.86, -0.9, 2.11], "O238": [-0.46, -0.87, 3.2], "Al180": [1.43, 1.67, 2.58], "In83": [-2.71, -0.2, -2.58], "O137": [0.79, -3.16, 1.89], "In97": [-2.42, 3.04, 0.51], "In82": [0.38, 2.81, -2.76], "O162": [-3.3, 0.04, 2.21], "In84": [0.18, -2.99, -2.62], "O235": [3.11, 1.22, 2.2], "In87": [3.15, 0.04, -2.68], "Al234": [0.43, -2.38, 3.37], "P96": [-4.04, -1.78, -0.97], "O184": [-2.76, -2.18, 2.96], "In99": [-2.94, -3.84, 0.41], "P89": [-1.17, -4.63, -1.2], "Al207": [-3.71, -0.8, 3.85], "O111": [-2.03, -4.6, 2.17], "Al202": [-2.25, -3.69, 3.65], "H114": [-4.51, -4.81, 0.77]}}, "change of HSE06's formation energy in a cell of twice the area, eV": -0.11, "higher_forms_without_the_electronic_search": {"r²SCAN": [{"eV_higher": 0.41, "net_spin_moment_mu_B": 0, "new_bonds_angstrom": {"P91–P263": 2.2, "P92–P263": 2.25, "In99–O137": 2.17, "O105–P263": 1.61, "O112–P263": 1.52, "Al143–O184": 1.78}, "broken_bonds_angstrom": {"P96–In99": 3.57, "In99–O184": 3.11, "O112–Al143": 3.07}}, {"eV_higher": 1.06, "net_spin_moment_mu_B": 0, "new_bonds_angstrom": {"P91–P263": 2.26, "P92–P263": 2.22, "In97–O112": 2.19, "In99–O137": 2.39, "O105–P263": 1.59, "Al177–O209": 1.84, "O235–P263": 1.55}, "broken_bonds_angstrom": {"In101–O235": 3.45, "Al177–O235": 4.2}}]}}, {"charge": "+1", "formation_energy_eV": {"HSE06": -0.23, "HISS": -0.18, "r²SCAN": 0.3}, "in_HSE06": {"net_spin_moment_mu_B": 1, "atoms": [{"atom": "P263", "bonds_angstrom": {"O112": 1.511, "O105": 1.543, "P91": 2.197, "P92": 2.283}, "bond_angles_degrees": [99.6, 106.3, 109.9, 111.1, 112.0, 117.2], "iao_charge": 1.47}, {"atom": "In99", "bonds_angstrom": {"O111": 2.098, "P89": 2.465, "O137": 2.474, "Al143": 2.925}, "bond_angles_degrees": [76.8, 79.7, 94.1, 104.0, 113.8, 151.9], "iao_charge": 0.66, "iao_charge_in_the_clean_stack": 1.0}, {"atom": "P96", "bonds_angstrom": {"In104": 2.474, "In83": 2.545, "In88": 2.575}, "bond_angles_degrees": [95.0, 97.5, 102.5], "iao_charge": -0.34, "iao_charge_in_the_clean_stack": -0.31}, {"atom": "O105", "bonds_angstrom": {"P263": 1.543, "Al143": 1.793}, "bond_angles_degrees": [135.1], "iao_charge": -0.86, "iao_charge_in_the_clean_stack": -0.88}, {"atom": "O184", "bonds_angstrom": {"Al202": 1.726, "Al143": 1.803, "Al207": 1.848}, "bond_angles_degrees": [89.3, 131.8, 133.1], "iao_charge": -0.9, "iao_charge_in_the_clean_stack": -0.9}, {"atom": "O112", "bonds_angstrom": {"P263": 1.511, "Al180": 1.83}, "bond_angles_degrees": [175.9], "iao_charge": -0.86, "iao_charge_in_the_clean_stack": -0.88}, {"atom": "Al143", "bonds_angstrom": {"O162": 1.73, "O105": 1.793, "O184": 1.803, "O238": 1.804, "In99": 2.925}, "iao_charge": 1.26, "iao_charge_in_the_clean_stack": 1.32}, {"atom": "O132", "bonds_angstrom": {"Al154": 1.755, "Al218": 1.82, "Al244": 2.134}, "bond_angles_degrees": [85.0, 126.3, 126.9], "iao_charge": -0.89, "iao_charge_in_the_clean_stack": -0.89}], "new_bonds_angstrom": {"In8–O175": 2.49, "P91–P263": 2.2, "P92–P263": 2.28, "In99–O137": 2.47, "O105–P263": 1.54, "O112–P263": 1.51, "Al143–O184": 1.8, "O165–Al213": 2.16, "Al218–O254": 2.02, "Al220–O228": 2.03}, "broken_bonds_angstrom": {"P96–In99": 3.42, "In99–O105": 2.72, "In99–O184": 3.09, "O112–Al143": 3.37, "O132–Al152": 2.53}, "largest_move_of_a_host_atom_angstrom": {"within 5 Å": 0.96, "beyond": 0.6}, "hirshfeld_spins": {"In99": 0.38, "P89": 0.12, "Al143": 0.09}, "hyperfine_couplings_MHz": [{"atom": "In99", "isotope": "In-115", "isotropic": 6008.6, "principal_values": [5894.8, 5906.3, 6224.6]}, {"atom": "P96", "isotope": "P-31", "isotropic": 346.9, "principal_values": [337.2, 338.5, 365.1]}, {"atom": "P89", "isotope": "P-31", "isotropic": 146.2, "principal_values": [94.1, 94.9, 249.8]}, {"atom": "O105", "isotope": "O-17", "isotropic": -109.2, "principal_values": [-121.3, -103.3, -103.0]}], "localised_orbitals": [{"eV": 0.3, "spin": "up", "filling": 1.0, "share_on_the_near_atoms": 0.49, "largest_shares": {"In99": 0.29, "P89": 0.11, "P96": 0.1, "Al143": 0.06}}], "included_correction_for_periodic_images_eV": 0.04, "near_atoms_angstrom": {"P263": [0.05, 0.1, -0.01], "O105": [-1.07, -0.82, 0.53], "O112": [0.71, 0.86, 1.12], "P91": [-1.15, 1.47, -1.23], "P92": [1.52, -1.26, -1.1], "Al143": [-1.95, -0.98, 2.08], "O238": [-0.51, -0.86, 3.16], "Al180": [1.44, 1.71, 2.57], "O137": [0.55, -3.23, 1.92], "In83": [-2.77, -0.16, -2.6], "In99": [-1.55, -3.49, 0.64], "In97": [-2.47, 3.08, 0.5], "O235": [3.12, 1.22, 2.21], "In84": [0.28, -2.96, -2.72], "In82": [0.38, 2.86, -2.82], "O162": [-3.38, -0.02, 2.26], "In87": [3.16, 0.08, -2.7], "Al234": [0.36, -2.35, 3.42], "P96": [-3.98, -1.71, -0.99], "O184": [-2.75, -2.17, 3.16], "P89": [-0.88, -4.77, -1.35], "Al207": [-3.73, -0.8, 3.92], "O111": [-1.98, -4.69, 2.31], "In104": [-5.69, -0.1, -0.21], "Al202": [-2.26, -3.72, 3.73], "In88": [-5.58, -3.0, -2.54], "Al154": [1.05, -2.54, 6.26], "O132": [2.41, -2.29, 7.33], "Al218": [2.57, -0.98, 8.59], "Al244": [2.29, -4.39, 7.69]}}, "higher_forms_without_the_electronic_search": {"r²SCAN": [{"eV_higher": 0.06, "net_spin_moment_mu_B": 1, "new_bonds_angstrom": {"P91–P263": 2.22, "P92–P263": 2.43, "In99–O137": 2.18, "O105–P263": 1.64, "O112–P263": 1.54, "Al143–O184": 1.79}, "broken_bonds_angstrom": {"P96–In99": 3.53, "In99–O184": 3.14, "O112–Al143": 3.01}}, {"eV_higher": 1.2, "net_spin_moment_mu_B": 1, "new_bonds_angstrom": {"P91–P263": 2.16, "P92–P263": 2.16, "In97–O112": 2.26, "O105–P263": 1.58}, "broken_bonds_angstrom": {"P94–In97": 2.95}}]}}, {"charge": "0", "formation_energy_eV": {"HSE06": 0.53, "HISS": 0.85, "r²SCAN": 0.82}, "in_HSE06": {"net_spin_moment_mu_B": 0, "atoms": [{"atom": "P263", "bonds_angstrom": {"O112": 1.517, "O105": 1.543, "P91": 2.209, "P92": 2.262}, "bond_angles_degrees": [102.7, 105.4, 107.0, 111.5, 113.1, 116.6], "iao_charge": 1.48}, {"atom": "In99", "bonds_angstrom": {"O111": 2.29, "P89": 2.712}, "bond_angles_degrees": [87.2], "iao_charge": 0.36, "iao_charge_in_the_clean_stack": 1.0}, {"atom": "O105", "bonds_angstrom": {"P263": 1.543, "Al143": 1.761}, "bond_angles_degrees": [127.5], "iao_charge": -0.86, "iao_charge_in_the_clean_stack": -0.88}, {"atom": "O184", "bonds_angstrom": {"Al202": 1.732, "Al143": 1.778, "Al207": 1.871}, "bond_angles_degrees": [88.9, 130.4, 131.1], "iao_charge": -0.91, "iao_charge_in_the_clean_stack": -0.9}, {"atom": "O112", "bonds_angstrom": {"P263": 1.517, "Al180": 1.835}, "bond_angles_degrees": [176.8], "iao_charge": -0.86, "iao_charge_in_the_clean_stack": -0.88}, {"atom": "Al143", "bonds_angstrom": {"O162": 1.733, "O105": 1.761, "O184": 1.778, "O238": 1.793}, "bond_angles_degrees": [86.2, 94.4, 100.3, 118.2, 124.8, 134.0], "iao_charge": 1.36, "iao_charge_in_the_clean_stack": 1.32}, {"atom": "O132", "bonds_angstrom": {"Al154": 1.755, "Al218": 1.812, "Al244": 2.116}, "bond_angles_degrees": [85.3, 126.8, 127.8], "iao_charge": -0.9, "iao_charge_in_the_clean_stack": -0.89}, {"atom": "Al152", "bonds_angstrom": {"O189": 1.736, "O160": 1.755, "O229": 1.795, "O131": 1.819}, "bond_angles_degrees": [85.6, 100.5, 105.0, 111.8, 112.4, 135.2], "iao_charge": 1.34, "iao_charge_in_the_clean_stack": 1.33}], "new_bonds_angstrom": {"In8–O175": 2.47, "P91–P263": 2.21, "P92–P263": 2.26, "O105–P263": 1.54, "O112–P263": 1.52, "Al143–O184": 1.78, "O165–Al213": 2.15, "Al218–O254": 2.03, "Al220–O228": 2.02}, "broken_bonds_angstrom": {"In99–O105": 3.83, "In99–O184": 3.28, "O112–Al143": 3.2, "O132–Al152": 2.58}, "largest_move_of_a_host_atom_angstrom": {"within 5 Å": 0.92, "beyond": 1.54}, "included_correction_for_periodic_images_eV": -0.02, "near_atoms_angstrom": {"P263": [0.0, 0.0, 0.0], "O112": [0.62, 0.79, 1.14], "O105": [-1.08, -0.98, 0.51], "P91": [-1.18, 1.43, -1.21], "P92": [1.49, -1.28, -1.12], "Al143": [-1.89, -0.96, 2.07], "O238": [-0.47, -0.89, 3.17], "Al180": [1.41, 1.65, 2.55], "O137": [0.83, -3.15, 1.91], "In83": [-2.81, -0.09, -2.65], "O235": [3.07, 1.16, 2.21], "In97": [-2.46, 3.1, 0.48], "In84": [0.16, -2.98, -2.65], "In82": [0.36, 2.87, -2.76], "O162": [-3.32, 0.0, 2.25], "In87": [3.1, 0.08, -2.7], "Al234": [0.46, -2.37, 3.38], "O184": [-2.74, -2.19, 3.04], "P89": [-1.13, -4.52, -1.15], "In99": [-3.29, -4.11, 0.43], "Al207": [-3.7, -0.82, 3.87], "O111": [-1.96, -4.67, 2.21], "Al202": [-2.19, -3.73, 3.63], "Al154": [1.11, -2.53, 6.23], "O229": [4.25, -3.77, 4.82], "O132": [2.44, -2.29, 7.35], "O189": [4.82, -1.5, 6.36], "Al152": [4.67, -3.23, 6.47], "Al218": [2.58, -0.97, 8.59], "Al244": [2.32, -4.37, 7.68], "O131": [-5.53, -4.04, 6.69], "O160": [4.09, -4.35, 7.7]}}, "change of HSE06's formation energy in a cell of twice the area, eV": 0.05, "higher_forms_without_the_electronic_search": {"HSE06": [{"eV_higher": 0.61, "net_spin_moment_mu_B": 2, "new_bonds_angstrom": {"In8–O175": 2.48, "P91–P263": 2.2, "P92–P263": 2.46, "In99–O137": 2.42, "O105–P263": 1.56, "O112–P263": 1.53, "Al143–O184": 1.81, "O165–Al213": 2.16, "Al218–O254": 2.03, "Al220–O228": 2.02}, "broken_bonds_angstrom": {"P96–In99": 3.45, "In99–O105": 2.72, "In99–O184": 3.12, "O112–Al143": 3.31, "O132–Al152": 2.54}}], "r²SCAN": [{"eV_higher": 0.29, "net_spin_moment_mu_B": 0, "new_bonds_angstrom": {"In8–O175": 2.41, "P91–P263": 2.19, "P92–P263": 2.32, "In99–Al143": 2.62, "O105–P263": 1.51, "O112–P263": 1.51, "Al143–O184": 1.84, "O146–Al245": 2.11, "O165–Al213": 2.12, "Al218–O254": 2.02, "Al220–O228": 2.01}, "broken_bonds_angstrom": {"P96–In99": 3.35, "In99–O105": 2.95, "In99–O184": 3.13, "O112–Al143": 3.63, "O132–Al152": 2.58}}, {"eV_higher": 0.35, "net_spin_moment_mu_B": 0, "new_bonds_angstrom": {"P91–P263": 2.24, "In99–O137": 2.19, "O105–P263": 1.71, "O112–P263": 1.63, "Al143–O184": 1.85}, "broken_bonds_angstrom": {"P96–In99": 3.39, "In99–O184": 3.1, "O112–Al143": 2.41}}, {"eV_higher": 0.45, "net_spin_moment_mu_B": 0, "new_bonds_angstrom": {"P91–P263": 2.25, "In99–H114": 1.89, "O105–P263": 1.61, "O112–P263": 1.61, "Al143–O184": 1.82}, "broken_bonds_angstrom": {"In99–O105": 3.54, "In99–O184": 3.19, "O112–Al143": 2.75}}, {"eV_higher": 0.54, "net_spin_moment_mu_B": 2, "new_bonds_angstrom": {"In8–O175": 2.44, "P91–P263": 2.2, "P92–P263": 2.44, "In99–O137": 2.4, "In99–Al143": 2.9, "O105–P263": 1.57, "O112–P263": 1.53, "Al143–O184": 1.82, "O165–Al213": 2.13, "Al218–O254": 2.02, "Al220–O228": 2.02}, "broken_bonds_angstrom": {"P96–In99": 3.43, "In99–O105": 2.7, "In99–O184": 3.13, "O112–Al143": 3.32, "O132–Al152": 2.54}}]}}, {"charge": "−1", "formation_energy_eV": {"HSE06": 2.25, "HISS": 2.84, "r²SCAN": 2.24}, "in_HSE06": {"net_spin_moment_mu_B": 1, "atoms": [{"atom": "P263", "bonds_angstrom": {"O112": 1.535, "O105": 1.558, "P91": 2.218, "P92": 2.344}, "bond_angles_degrees": [102.7, 103.5, 105.4, 109.0, 110.6, 124.8], "iao_charge": 1.34}, {"atom": "In99", "bonds_angstrom": {"O111": 2.306, "P89": 2.73}, "bond_angles_degrees": [87.4], "iao_charge": 0.35, "iao_charge_in_the_clean_stack": 1.0}, {"atom": "O105", "bonds_angstrom": {"P263": 1.558, "Al143": 1.748}, "bond_angles_degrees": [128.2], "iao_charge": -0.87, "iao_charge_in_the_clean_stack": -0.88}, {"atom": "O184", "bonds_angstrom": {"Al202": 1.731, "Al143": 1.788, "Al207": 1.865}, "bond_angles_degrees": [89.2, 130.7, 131.3], "iao_charge": -0.91, "iao_charge_in_the_clean_stack": -0.9}, {"atom": "O112", "bonds_angstrom": {"P263": 1.535, "Al180": 1.811}, "bond_angles_degrees": [174.0], "iao_charge": -0.87, "iao_charge_in_the_clean_stack": -0.88}, {"atom": "Al143", "bonds_angstrom": {"O162": 1.738, "O105": 1.748, "O184": 1.788, "O238": 1.8}, "bond_angles_degrees": [85.5, 93.3, 101.8, 117.8, 124.4, 134.6], "iao_charge": 1.36, "iao_charge_in_the_clean_stack": 1.32}, {"atom": "O132", "bonds_angstrom": {"Al154": 1.759, "Al218": 1.809, "Al244": 2.113}, "bond_angles_degrees": [85.4, 127.2, 127.9], "iao_charge": -0.9, "iao_charge_in_the_clean_stack": -0.89}, {"atom": "Al152", "bonds_angstrom": {"O189": 1.736, "O160": 1.758, "O229": 1.789, "O131": 1.82}, "bond_angles_degrees": [85.5, 101.0, 105.4, 112.0, 112.1, 134.5], "iao_charge": 1.34, "iao_charge_in_the_clean_stack": 1.33}], "new_bonds_angstrom": {"In8–O175": 2.47, "P91–P263": 2.22, "P92–P263": 2.34, "O105–P263": 1.56, "O112–P263": 1.53, "Al143–O184": 1.79, "O165–Al213": 2.15, "Al218–O254": 2.03, "Al220–O228": 2.02}, "broken_bonds_angstrom": {"In99–O105": 3.82, "In99–O184": 3.29, "O112–Al143": 3.16, "O132–Al152": 2.58}, "largest_move_of_a_host_atom_angstrom": {"within 5 Å": 0.9, "beyond": 1.53}, "hirshfeld_spins": {"P263": 0.17, "P92": 0.15, "In103": 0.14, "P91": 0.11}, "hyperfine_couplings_MHz": [{"atom": "In103", "isotope": "In-115", "isotropic": 2237.8, "principal_values": [2201.8, 2215.4, 2296.3]}, {"atom": "P263", "isotope": "P-31", "isotropic": 1177.2, "principal_values": [1110.6, 1131.2, 1289.9]}, {"atom": "P92", "isotope": "P-31", "isotropic": 1124.7, "principal_values": [1070.0, 1118.0, 1186.2]}, {"atom": "In97", "isotope": "In-115", "isotropic": 964.7, "principal_values": [948.9, 954.4, 990.8]}], "localised_orbitals": [{"eV": 1.52, "spin": "up", "filling": 1.0, "share_on_the_near_atoms": 0.52, "largest_shares": {"P92": 0.15, "P263": 0.15, "In103": 0.13, "P91": 0.11}}], "included_correction_for_periodic_images_eV": 0.01, "near_atoms_angstrom": {"P263": [-0.05, 0.05, -0.06], "O112": [0.55, 0.84, 1.11], "O105": [-1.12, -0.95, 0.49], "P92": [1.56, -1.36, -1.02], "P91": [-1.28, 1.51, -1.19], "Al143": [-1.89, -0.94, 2.06], "Al180": [1.38, 1.63, 2.51], "O238": [-0.47, -0.87, 3.17], "O137": [0.78, -3.17, 1.93], "In83": [-2.8, -0.06, -2.65], "O235": [3.05, 1.11, 2.18], "In84": [0.24, -2.97, -2.58], "In82": [0.32, 2.84, -2.74], "O162": [-3.33, 0.0, 2.25], "In97": [-2.49, 3.13, 0.46], "In87": [3.08, -0.02, -2.65], "Al234": [0.45, -2.36, 3.38], "O184": [-2.73, -2.17, 3.05], "P89": [-1.13, -4.53, -1.17], "In99": [-3.29, -4.09, 0.43], "Al207": [-3.7, -0.81, 3.87], "O111": [-1.96, -4.65, 2.22], "Al202": [-2.19, -3.71, 3.63], "Al154": [1.11, -2.52, 6.21], "O229": [4.25, -3.76, 4.82], "O132": [2.43, -2.27, 7.35], "O189": [4.82, -1.49, 6.37], "Al152": [4.67, -3.21, 6.47], "Al218": [2.58, -0.96, 8.59], "Al244": [2.31, -4.36, 7.67], "O131": [-5.53, -4.03, 6.7], "O160": [4.09, -4.33, 7.7]}}, "change of HSE06's formation energy in a cell of twice the area, eV": 0.17, "higher_forms_without_the_electronic_search": {"r²SCAN": [{"eV_higher": 0.21, "net_spin_moment_mu_B": 1, "new_bonds_angstrom": {"In8–O175": 2.41, "P91–P263": 2.19, "P92–P263": 2.47, "In99–Al143": 2.63, "O105–P263": 1.53, "O112–P263": 1.53, "Al143–O184": 1.85, "O165–Al213": 2.12, "O209–Al233": 2.18, "Al218–O254": 2.02, "Al220–O228": 2.01}, "broken_bonds_angstrom": {"P96–In99": 3.41, "In99–O105": 3.0, "In99–O184": 3.15, "O112–Al143": 3.6, "O132–Al152": 2.58}}, {"eV_higher": 0.44, "net_spin_moment_mu_B": 1, "new_bonds_angstrom": {"P91–P263": 2.25, "In99–O137": 2.39, "O105–P263": 1.63, "O112–P263": 1.6, "Al143–O184": 1.84}, "broken_bonds_angstrom": {"P96–In99": 3.3, "In99–O105": 2.67, "In99–O184": 3.12, "O112–Al143": 2.91}}]}}, {"charge": "−2", "formation_energy_eV": {"HSE06": 4.15, "HISS": 4.88, "r²SCAN": 3.85}, "in_HSE06": {"net_spin_moment_mu_B": 0, "atoms": [{"atom": "P263", "bonds_angstrom": {"O112": 1.566, "O105": 1.603, "P91": 2.226}, "bond_angles_degrees": [87.4, 101.5, 104.6], "iao_charge": 1.04}, {"atom": "P96", "bonds_angstrom": {"In104": 2.485, "In83": 2.544, "In88": 2.553}, "bond_angles_degrees": [99.1, 101.3, 105.5], "iao_charge": -0.35, "iao_charge_in_the_clean_stack": -0.31}, {"atom": "In99", "bonds_angstrom": {"O111": 2.261, "O137": 2.421, "P89": 2.536, "Al143": 2.667}, "bond_angles_degrees": [79.0, 89.7, 96.0, 100.0, 100.9, 162.1], "iao_charge": 0.46, "iao_charge_in_the_clean_stack": 1.0}, {"atom": "O105", "bonds_angstrom": {"P263": 1.603, "Al143": 1.796}, "bond_angles_degrees": [113.7], "iao_charge": -0.86, "iao_charge_in_the_clean_stack": -0.88}, {"atom": "O184", "bonds_angstrom": {"Al202": 1.704, "Al207": 1.804, "Al143": 1.863}, "bond_angles_degrees": [89.8, 127.0, 142.5], "iao_charge": -0.92, "iao_charge_in_the_clean_stack": -0.9}, {"atom": "O112", "bonds_angstrom": {"P263": 1.566, "Al180": 1.752}, "bond_angles_degrees": [157.5], "iao_charge": -0.88, "iao_charge_in_the_clean_stack": -0.88}, {"atom": "Al143", "bonds_angstrom": {"O162": 1.794, "O105": 1.796, "O184": 1.863, "O238": 1.921, "In99": 2.667}, "iao_charge": 1.04, "iao_charge_in_the_clean_stack": 1.32}, {"atom": "O132", "bonds_angstrom": {"Al154": 1.768, "Al218": 1.812, "Al244": 2.088}, "bond_angles_degrees": [86.2, 127.6, 128.5], "iao_charge": -0.9, "iao_charge_in_the_clean_stack": -0.89}], "new_bonds_angstrom": {"In8–O175": 2.41, "P91–P263": 2.23, "In99–O137": 2.42, "In99–Al143": 2.67, "O105–P263": 1.6, "O112–P263": 1.57, "Al143–O184": 1.86, "O165–Al213": 2.15, "O209–Al233": 2.07, "Al218–O254": 2.0, "Al220–O228": 2.0}, "broken_bonds_angstrom": {"P96–In99": 3.37, "In99–O105": 3.54, "In99–O184": 3.19, "O112–Al143": 3.58, "O132–Al152": 2.6}, "largest_move_of_a_host_atom_angstrom": {"within 5 Å": 1.75, "beyond": 0.61}, "localised_orbitals": [{"eV": 1.18, "spin": "both", "filling": 1.0, "share_on_the_near_atoms": 0.7, "largest_shares": {"P263": 0.22, "P92": 0.2, "P91": 0.08, "In99": 0.06}}], "included_correction_for_periodic_images_eV": 0.14, "near_atoms_angstrom": {"P263": [-0.37, 0.21, 0.16], "O112": [0.59, 1.08, 1.03], "O105": [-1.76, 0.4, 0.93], "P91": [-1.15, 1.6, -1.39], "P92": [1.84, -1.53, -1.11], "Al143": [-2.17, -0.96, 2.04], "O238": [-0.59, -0.85, 3.12], "Al180": [1.36, 1.7, 2.49], "In99": [-1.44, -3.11, 0.65], "In97": [-2.35, 2.85, 0.56], "In83": [-2.66, -0.11, -2.63], "O137": [0.62, -3.21, 1.92], "O235": [3.03, 1.13, 2.18], "In82": [0.51, 2.8, -2.86], "In84": [0.56, -3.06, -2.65], "Al234": [0.32, -2.32, 3.36], "In87": [3.28, -0.19, -2.67], "P96": [-3.95, -1.66, -1.07], "O162": [-3.74, -0.14, 2.35], "O184": [-2.82, -2.11, 3.34], "P89": [-0.9, -4.67, -1.27], "O111": [-1.99, -4.62, 2.24], "Al207": [-3.83, -0.77, 4.01], "In104": [-5.65, -0.1, -0.14], "Al202": [-2.28, -3.69, 3.68], "Al154": [1.03, -2.51, 6.18], "In88": [-5.46, -3.05, -2.59], "O132": [2.33, -2.27, 7.34], "Al218": [2.5, -0.96, 8.59], "Al244": [2.24, -4.33, 7.66]}}, "change of HSE06's formation energy in a cell of twice the area, eV": 0.0, "higher_forms_without_the_electronic_search": {"HSE06": [{"eV_higher": 0.09, "net_spin_moment_mu_B": 0, "new_bonds_angstrom": {"In8–O175": 2.44, "P91–P263": 2.26, "O105–P263": 1.6, "O112–P263": 1.6, "Al143–O184": 1.81, "O165–Al213": 2.16, "Al218–O254": 2.04, "Al220–O228": 2.01}, "broken_bonds_angstrom": {"In99–O105": 3.98, "In99–O184": 3.42, "O112–Al143": 2.83, "O132–Al152": 2.61}}], "r²SCAN": [{"eV_higher": 0.16, "net_spin_moment_mu_B": 0, "new_bonds_angstrom": {"In8–O175": 2.44, "P91–P263": 2.22, "P92–P263": 2.49, "O105–P263": 1.58, "O112–P263": 1.56, "Al143–O184": 1.8, "O165–Al213": 2.11, "Al218–O254": 2.02, "Al220–O228": 2.01}, "broken_bonds_angstrom": {"In99–O105": 3.8, "In99–O184": 3.3, "O112–Al143": 3.09, "O132–Al152": 2.59}}]}}], "to_add_to_HSE06's_formation_energies_eV": {"with P from InP that is in equilibrium with the element In": 0.67, "with In from InP that is in equilibrium with the element P": -0.67}, "charges_tried_and_not_held": {"r²SCAN": {"−3": "an electron lay in the stack's own empty states, wholly or in part", "−4": "the charge or a change of bonds went elsewhere in the stack"}}, "agreement_of_the_functionals": {"formation_energies_of_one_sign": "4 of 5"}, "run_times": ["r²SCAN relaxation in our DFT code (262 atoms): 101 s on 16 vCPUs (AMD EPYC).", "search of the defect's forms with the learned potential PET-MAD, 2 runs (262 atoms): 1,090 to 1,173 s each on 16 vCPUs (AMD EPYC).", "r²SCAN single point with a search for lower states in our DFT code (262 atoms): 168 s on 16 vCPUs (AMD EPYC).", "r²SCAN rough single points on the proposed forms in our DFT code, 9 runs (262 atoms): 53 to 212 s each on 16 vCPUs (AMD EPYC 9755, Intel Xeon 6975P-C).", "r²SCAN relaxation in our DFT code, 41 runs (262 atoms): 13 to 58 s each on one H100.", "relaxations with a learned potential, and not DFT, 9 runs (262 atoms): 9 to 18 s each on one shared H100.", "r²SCAN single point with a search for lower states in our DFT code, 8 runs (262 atoms): 13 to 31 s each on one H100.", "HSE06 relaxation in our DFT code (262 atoms): 233 s on 32 vCPUs (AMD EPYC).", "HSE06 single point with a search for lower states in our DFT code (262 atoms): 54 s on one H200.", "HSE06 relaxation in our DFT code, 12 runs (262 to 524 atoms): 21 to 175 s each on one H100.", "HSE06 single point with a search for lower states in our DFT code, 8 runs (262 atoms): 47 to 71 s each on one H100.", "HISS single point with a search for lower states in our DFT code, 5 runs (262 atoms): 62 to 76 s each on one H100.", "HISS single point with a search for lower states in our DFT code (262 atoms): 61 s on one H200.", "TASK single point with a search for lower states in our DFT code, 5 runs (262 atoms): 14 to 20 s each on one H100.", "TASK single point with a search for lower states in our DFT code (262 atoms): 163 s on 16 vCPUs (AMD EPYC).", "HSE06 relaxation in our DFT code (524 atoms): 54 s on one H200."]}